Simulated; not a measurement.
{"formula": "CaPd2B", "space_group": "P6_222", "property": "plasma frequency and Fermi velocity", "method": {"name": "r²SCAN", "program": "The DFT code and BoltzTraP2 26.3.1", "known_error": "In our tests on 28 metals, its plasma frequencies missed the measured ones by 13% in the median and were mostly too high, most of all in the magnets Fe and FeSn, at 1.7 and 2.6 times the measured."}, "notes": ["BoltzTraP2 interpolated the bands from 95 irreducible k-points. The sums over the Fermi surface are at 300 K, without spin–orbit coupling. The plasma frequency is Drude's, unscreened. All electrons are taken to have one mean free path λ, which isn't calculated. Correlations that make electrons heavier are left out."], "values": {"plasma_frequency_eV": 3.39, "rms_fermi_velocity_1e5_m_per_s": 3.8, "resistivity_times_mean_free_path_1e-16_ohm_m2": 17.3, "lowest_plasma_frequency_eV": 2.99, "highest_plasma_frequency_eV": 4.08, "resistivity_times_mean_free_path_along_best_axis_1e-16_ohm_m2": 13.0, "resistivity_times_mean_free_path_along_worst_axis_1e-16_ohm_m2": 20.6}, "structure": {"cell": {"a": 5.439, "c": 7.597}, "sites": [["Ca", "3c", 0.5, 0, 0], ["Pd", "6i", 0.1475, 0.295, 0], ["B", "3d", 0.5, 0, 0.5]], "relaxed_in": "r²SCAN", "starting_structure": "a calculated one from the Alexandria database"}, "ground_state": {"method": "r²SCAN", "program": "dft", "energy_above_hull_meV_per_atom": 77, "magnetic_order": "none"}, "notes_on_the_results": {"notes": ["The plasma frequency is 2.99 eV in the ab plane and 4.08 along c, with a root mean square of 3.39. On their own k-mesh, these sums have 0.49 states per eV and atom at the Fermi level.", "The resistivity times λ is 20.6 × 10⁻¹⁶ Ω m² in the ab plane and 13.0 along c, with a harmonic mean of 17.3."]}, "run_times": {"this_property": ["r²SCAN single point with band energies (12 atoms, 294 k-points, bands at 48 k-points): 30 s on 4 vCPUs (AMD EPYC).", "r²SCAN single point with band energies, 2 runs (12 atoms, 294 k-points): 13 s (bands at 95 k-points) and 30 s (bands at 320 k-points) on 16 vCPUs.", "BoltzTraP2, band interpolation and Boltzmann transport, 2 runs (12 atoms, 6 bands): 4 s (48 irreducible k-points) and 4 s (95 irreducible k-points) on 4 vCPUs (Intel Xeon).", "Together these used 14 vCPU-minutes."]}}